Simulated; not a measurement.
{"what": "the Si 2p and Ge 2p XPS lines at a defect", "defect": "interstitial H", "place": "8.4 Å into the Si₀.₅Ge₀.₅ from interface 1, strained Si₀.₅Ge₀.₅(001) under SiO₂", "stack": "SiO₂ on strained Si₀.₅Ge₀.₅(001)", "series": ["XPS lines: interstitial H beside site 64 in a stack of SiO₂ on Si(001) (model 3), and in stacks of the same bonding, by the channel's share of Ge", "XPS lines: interstitial H in a stack of SiO₂ on strained Si₀.₅Ge₀.₅(001), by its depth at interface 1, strained Si₀.₅Ge₀.₅(001) under SiO₂"], "model": "The clean cell has 208 atoms and is 10.9 × 10.9 Å in the plane. It repeats 18 Å of Si₀.₅Ge₀.₅ and 12 Å of amorphous SiO₂, with no vacuum. In the plane the Si₀.₅Ge₀.₅ has r²SCAN's lattice constant of Si (a = 5.444 Å). The alloy is ordered, but its atoms that bond to the film's anions are all Si, and so are those that bear H. Its band edges are those of a 16-atom cell, which in r²SCAN lay within 0.06 eV (about 10% of the gap) of the mean of six random 64-atom ones. The film is one small, fully bonded network of about 2.2 g/cm³, which stands in for the glass. The channel's atoms with one, two and three bonds to O number 2, 5 and 2 at interface 1, and 2, 5 and 0 at interface 2. The cell has the bonds of a model of SiO₂ on Si(001). That is one of 48 networks that were annealed by switching bonds under a model of springs, with six H atoms on chosen sorts of site. The learned potential PET-MAD relaxed the lowest, and r²SCAN chose among eight for a low energy, a clean gap, a small field in the channel and a usual density. The cell was aged until 47 anneals and pushes with PET-MAD proposed nothing that r²SCAN put 0.01 eV lower. r²SCAN then relaxed its atoms and its period. A real interface has many local structures, and this is only one. The disorder of so small a cell leaves a built-in field of about 0.5 V/nm in the film, in HSE06, which shifts its levels with depth.", "method": "XPS binding energies by ΔSCF in VASP 6.6.1, with plane waves to 420 eV and PAW potentials, in the screened hybrid HSE06, the meta-GGA r²SCAN and the GGA PBEsol, each self-consistent. A binding energy is the total energy with one core electron taken from one atom, less the ground state's, with the atoms held. The valence electrons relax about the hole. The hole is spherical and has no spin, and the other core electrons are frozen, so there are no multiplets, spin–orbit splittings, satellites or widths. The structures were relaxed beforehand in our DFT code's HSE06. The runs have the one k-point (¼, ¼, ¼). The electron leaves the cell, and the hole's periodic images are removed by this study's own solution of Komsa and Pasquarello's model, with the layers' calculated optical permittivities. That leaves a lone hole at its nearest interface, with the thick layer on each side going on for ever, and with any layer of under 8.5 Å between them as it is. No layer has free carriers. The defect has the lowest form that a search found near its site, from starts that were built by rule or proposed by learned potentials. It's named as it was built, and its bonds show what it became. Only a few of the added and near atoms have a hole. Most near ones were picked for a bond to an added atom or for the largest change of their potential in our DFT code, so they aren't typical. Each charge has the spin that a search for lower electronic states found in our DFT code, and keeps it with the hole. Of the charges that stayed at the defect, those given are up to three that HSE06 has lowest as the Fermi level crosses the gap of Si₀.₅Ge₀.₅, with the one at its top, and the neutral one of a bare O vacancy. None under −4 was tried, and those over +4 only for some impurities and added protons. The defect's own images are removed by that model too, with static permittivities, and its cell is lined up with the clean stack at the far atoms. The PAW files are Ge_d_GW, H, O and Si_GW. VASP's warning from BRMIX comes once, as a charged cell's run starts from neutral atoms' densities, and is harmless there. Where mixing didn't settle, a run went on by direct minimisation, and any error from FEXCP is that first try's.", "known_errors": "Against measurements, this study's HSE06 values (r²SCAN's at metals) were off on average by 0.32 eV (28.4%) in 55 shifts of atoms at interfaces or defects (with the right sign in 50 of the 51 of 0.3 eV or more), 0.33 eV (12.1%) in 16 shifts between layers (with the right sign in 16 of the 16 of 0.3 eV or more) and 0.42 eV (42% of a typical shift of 1 eV) in 38 lines counted from another element's or from a metal's Fermi level. Our marks are 25% with nine right signs in ten for each of the first two groups, and 0.5 eV for the third. By those, the first misses. Without GeO₂'s values, whose miss led us to change Ge's PAW file, the first group was 0.29 eV (26.6%) off, and the first misses. 49 more measured values have no calculated one. A measured peak's assignment to a bonding is itself often inferred, and some were measured on another shell, as Ga's and Ge's 3d. Of the shifts in the first two groups, Si's 36 were 0.20 eV (10.8%) off; Ge's 5 were 0.70 eV (39%) off, too small. As a test of the frozen core, HSE06's shifts between gas molecules were set against all-electron ΔSCF in PySCF: Si 2p was, on average over 5 shifts, 0.26 eV (12%) too large; Ge 2p was, on average over 4 shifts, 0.04 eV (1%) too large. In r²SCAN, a cell of twice the area moved six shifts in three clean stacks by up to 0.04 eV (4% of a shift of 1 eV), and a 4 × 4 mesh of k-points by up to 0.01. A shift between two layers includes this model's interface dipole. Its error can only be judged from the band offsets, which have the functional's own error too. In our DFT code's HSE06 its barrier for electrons from Si₀.₅Ge₀.₅ into amorphous SiO₂, as a mean over its interfaces, is 0.70 eV (23%) under one laboratory's measurement. Over this study's defects the size checks average 0.02, 0.03 and 0.07 eV at charges 0, ±1 and ±2 (about 9, 3 and 6% of the initial-state changes), though far-reaching forms have none. At ±3 and ±4, where few have one, the correction for the defect's images averages 0.4 eV (25%). No higher charge has one, so those are the least sure. ", "notes": ["No value is given where the hole pulls an empty level under the filled ones, and draws electrons into it, which sudden photoemission need not do. That is so in r²SCAN and PBEsol for Si55 in charge +1, and in HSE06, r²SCAN and PBEsol for Ge61 in charge +1."], "conventions": "A shift is positive where the binding energy is higher, and counts from a layer's mean line in the clean stack: Si 2p and Ge 2p from that of the Si₀.₅Ge₀.₅. A mean line is that of the layer's regular inner atoms, with their mean initial state and the mean screening of up to three of them. A shift's initial-state part is that of the core's Kohn–Sham level in the ground state, and its final-state part is the rest, which comes from how the hole is screened. Each binding energy is calculated as a difference from the same line in a gas, and put on an absolute scale by the measured Si 2p at 107.3 eV in SiH₄ (as given in Ozaki, arXiv:1607.05544, 2016). A shift uses no measured value. The valence edge of Si₀.₅Ge₀.₅ is its bulk's, at the layer's middle in the clean stack, in each functional's own bands, and a crystal's includes spin–orbit coupling. Its distance from this cell's last filled level is our DFT code's, with r²SCAN's for PBEsol. A measurement from the Fermi level is higher by that level's height over the edge. An IAO charge is an atom's charge in our DFT code's intrinsic atomic orbitals, in HSE06, without the hole. Atoms keep their numbers in the clean stack. A depth counts from the plane that divides two layers, which an interface's own atoms can lie on either side of. Both interfaces are strained Si₀.₅Ge₀.₅(001) under SiO₂. Added atoms follow the last. A change is an atom's binding energy with the defect, less its own in the clean stack. Places in Å count from the defect's centre, with z across the layers. A size check is what a cell of twice the area, relaxed again, would add to a line's initial-state part, going by the potential at that atom in our DFT code's HSE06. The values don't include it.", "mean_lines_of_the_clean_stack": [{"line": "Si 2p", "layer": "Si₀.₅Ge₀.₅", "inner_atoms": 36, "of_which_a_hole_counts_in_the_mean": 1, "shift_eV": "the zero", "Si 2p binding energy from the valence edge of Si₀.₅Ge₀.₅, eV": {"HSE06": 99.67, "r²SCAN": 99.78, "PBEsol": 100.07}, "standard_deviation_of_their_initial_state_shifts_in_PBEsol_eV": 0.07, "slope_of_the_layer's_initial_state_shifts_along_z_in_PBEsol_eV_per_nm": -0.03, "part of the line that is screening by the other layers, in the continuum model, eV": 0.02}, {"line": "Ge 2p", "layer": "Si₀.₅Ge₀.₅", "inner_atoms": 36, "of_which_a_hole_counts_in_the_mean": 1, "shift_eV": "the zero", "Ge 2p binding energy from the valence edge of Si₀.₅Ge₀.₅, less that of gaseous GeH₄ from the vacuum, eV": {"HSE06": -7.7, "r²SCAN": -7.59, "PBEsol": -7.35}, "standard_deviation_of_their_initial_state_shifts_in_PBEsol_eV": 0.05, "slope_of_the_layer's_initial_state_shifts_along_z_in_PBEsol_eV_per_nm": -0.03, "part of the line that is screening by the other layers, in the continuum model, eV": 0.02}, {"line": "Si 2p", "layer": "amorphous SiO₂", "inner_atoms": 17, "of_which_a_hole_counts_in_the_mean": 3, "shift_eV": {"HSE06": 4.2, "r²SCAN": 4.3, "PBEsol": 3.9}, "Si 2p binding energy from the valence edge of Si₀.₅Ge₀.₅, eV": {"HSE06": 103.86, "r²SCAN": 104.08, "PBEsol": 103.98}, "standard_deviation_of_their_initial_state_shifts_in_PBEsol_eV": 0.23, "slope_of_the_layer's_initial_state_shifts_along_z_in_PBEsol_eV_per_nm": 0.69, "part of the line that is screening by the other layers, in the continuum model, eV": -0.24}], "the_same_atoms_in_the_clean_stack": [{"atom": "Si55", "place": "9.1 Å into the Si₀.₅Ge₀.₅ from interface 2", "bonds_angstrom": {"Si46": 2.347, "Si64": 2.347, "Ge47": 2.383, "Ge61": 2.387}, "iao_charge": 0.05, "Si 2p shift, eV": {"HSE06": 0.01, "r²SCAN": 0.01, "PBEsol": 0.01}, "parts_of_PBEsol's_shift_eV": {"initial_state": 0.02, "final_state": -0.01}}, {"atom": "Ge61", "place": "7.8 Å into the Si₀.₅Ge₀.₅ from interface 1", "bonds_angstrom": {"Si68": 2.374, "Si55": 2.387, "Ge50": 2.401, "Ge69": 2.419}, "iao_charge": -0.05, "Ge 2p shift, eV": {"HSE06": -0.03, "r²SCAN": -0.03, "PBEsol": -0.03}, "parts_of_PBEsol's_shift_eV": {"initial_state": -0.03, "final_state": 0.0}}, {"atom": "Ge47", "place": "7.6 Å into the Si₀.₅Ge₀.₅ from interface 2", "bonds_angstrom": {"Si55": 2.383, "Si36": 2.387, "Ge39": 2.423, "Ge52": 2.428}, "iao_charge": -0.04, "Ge 2p shift, eV": {"HSE06": 0.02, "r²SCAN": 0.02, "PBEsol": 0.02}, "parts_of_PBEsol's_shift_eV": {"initial_state": 0.02, "final_state": 0.0}}], "with_the_defect": [{"charge": "+1", "net_spin_moment_mu_B": 0, "Fermi levels at which our DFT code's HSE06 has it lowest of the charges that stayed at the defect, in eV over the valence edge of Si₀.₅Ge₀.₅ where that layer comes nearest, in a gap of 0.74 eV": [0.0, 0.23], "place": "8.3 Å into the Si₀.₅Ge₀.₅ from interface 1", "new_bonds_angstrom": {"Si55–H209": 1.57, "Ge61–H209": 1.68}, "broken_bonds_angstrom": {"Si55–Ge61": 3.19}, "atoms_with_a_hole": [{"atom": "Si55", "which": "bonded to the added H", "place": "8.8 Å into the Si₀.₅Ge₀.₅ from interface 2", "bonds_angstrom": {"H209": 1.568, "Si46": 2.328, "Si64": 2.336, "Ge47": 2.362}, "iao_charge": 0.22, "Si 2p shift, eV": {"HSE06": 0.88}, "change_eV": {"HSE06": 0.87}, "size_check_eV": -0.01}, {"atom": "Ge61", "which": "bonded to the added H", "place": "7.5 Å into the Si₀.₅Ge₀.₅ from interface 1", "bonds_angstrom": {"H209": 1.676, "Si68": 2.359, "Ge50": 2.385, "Ge69": 2.407}, "iao_charge": 0.18, "size_check_eV": -0.03}, {"atom": "Ge47", "which": "3.3 Å from the defect's centre", "place": "7.6 Å into the Si₀.₅Ge₀.₅ from interface 2", "bonds_angstrom": {"Si55": 2.362, "Si36": 2.383, "Ge52": 2.425, "Ge39": 2.43}, "iao_charge": -0.06, "Ge 2p shift, eV": {"HSE06": 0.42, "r²SCAN": 0.4, "PBEsol": 0.36}, "parts_of_PBEsol's_shift_eV": {"initial_state": 0.35, "final_state": 0.01}, "change_eV": {"HSE06": 0.4, "r²SCAN": 0.38, "PBEsol": 0.33}, "parts_of_PBEsol's_change_eV": {"initial_state": 0.33, "final_state": 0.0}, "size_check_eV": -0.01}], "near_atoms_angstrom": {"H209": [0.0, 0.0, 0.0], "Si55": [0.69, -0.87, -1.11], "Ge61": [-1.17, 0.93, 0.76], "Si64": [1.9, -2.13, 0.44], "Ge69": [0.48, 2.15, 2.01], "Si46": [1.9, 0.66, -2.37], "Si68": [-2.37, -0.7, 1.98], "Ge50": [-2.31, 2.06, -1.0], "Ge47": [-0.92, -2.06, -2.36], "Si78": [1.75, 0.56, 3.23], "Si72": [3.13, -0.74, 1.85], "Ge54": [3.19, 2.01, -0.88], "Ge79": [-0.86, -1.99, 3.26], "Si62": [1.85, 3.43, 0.51], "Ge71": [0.54, -3.42, 1.91], "Si60": [-3.62, -2.03, 0.49], "Ge52": [-2.26, -3.44, -0.88]}, "PBEsol's initial-state changes of the near atoms' lines, with no hole, eV": {"Si55 2p": 0.68, "Ge61 2p": 0.84, "Si64 2p": 0.28, "Ge69 2p": 0.36, "Si46 2p": 0.29, "Si68 2p": 0.33, "Ge50 2p": 0.36, "Ge47 2p": 0.33, "Si78 2p": 0.3, "Si72 2p": 0.28, "Ge54 2p": 0.26, "Ge79 2p": 0.28, "Si62 2p": 0.28, "Ge71 2p": 0.26, "Si60 2p": 0.27, "Ge52 2p": 0.26}}, {"charge": "−1", "net_spin_moment_mu_B": 0, "Fermi levels at which our DFT code's HSE06 has it lowest of the charges that stayed at the defect, in eV over the valence edge of Si₀.₅Ge₀.₅ where that layer comes nearest, in a gap of 0.74 eV": [0.23, 0.74], "place": "7.9 Å into the Si₀.₅Ge₀.₅ from interface 1", "new_bonds_angstrom": {"Si55–H209": 1.62}, "atoms_with_a_hole": [{"atom": "Si55", "which": "bonded to the added H", "place": "8.9 Å into the Si₀.₅Ge₀.₅ from interface 1", "bonds_angstrom": {"H209": 1.617, "Si64": 2.326, "Si46": 2.337, "Ge61": 2.37, "Ge47": 2.577}, "iao_charge": 0.13, "Si 2p shift, eV": {"HSE06": -0.45, "r²SCAN": -0.45, "PBEsol": -0.41}, "parts_of_PBEsol's_shift_eV": {"initial_state": -0.46, "final_state": 0.05}, "change_eV": {"HSE06": -0.46, "r²SCAN": -0.46, "PBEsol": -0.42}, "parts_of_PBEsol's_change_eV": {"initial_state": -0.47, "final_state": 0.05}, "size_check_eV": -0.03}, {"atom": "Ge61", "which": "2.7 Å from the defect's centre", "place": "7.8 Å into the Si₀.₅Ge₀.₅ from interface 1", "bonds_angstrom": {"Si68": 2.356, "Si55": 2.37, "Ge50": 2.388, "Ge69": 2.42}, "iao_charge": -0.07, "Ge 2p shift, eV": {"HSE06": -0.52, "r²SCAN": -0.5, "PBEsol": -0.43}, "parts_of_PBEsol's_shift_eV": {"initial_state": -0.39, "final_state": -0.04}, "change_eV": {"HSE06": -0.49, "r²SCAN": -0.47, "PBEsol": -0.4}, "parts_of_PBEsol's_change_eV": {"initial_state": -0.36, "final_state": -0.04}, "size_check_eV": 0.0}, {"atom": "Ge47", "which": "4.2 Å from the defect's centre", "place": "7.7 Å into the Si₀.₅Ge₀.₅ from interface 2", "bonds_angstrom": {"Si36": 2.406, "Ge39": 2.448, "Ge52": 2.457, "Si55": 2.577}, "iao_charge": -0.15, "Ge 2p shift, eV": {"HSE06": -0.71, "r²SCAN": -0.69, "PBEsol": -0.6}, "parts_of_PBEsol's_shift_eV": {"initial_state": -0.57, "final_state": -0.03}, "change_eV": {"HSE06": -0.73, "r²SCAN": -0.71, "PBEsol": -0.63}, "parts_of_PBEsol's_change_eV": {"initial_state": -0.59, "final_state": -0.04}, "size_check_eV": -0.02}], "near_atoms_angstrom": {"H209": [0.0, 0.0, 0.0], "Si55": [-0.91, -0.89, -0.99], "Si72": [1.46, -1.21, 1.48], "Ge54": [1.54, 1.57, -1.27], "Ge69": [-1.24, 1.61, 1.56], "Si64": [0.21, -2.6, 0.11], "Ge61": [-2.65, 0.22, 0.17], "Si46": [0.21, 0.21, -2.72], "Si78": [0.08, 0.11, 2.83], "Ge57": [2.9, 0.15, 0.14], "Si62": [0.18, 2.94, 0.15], "Ge47": [-2.39, -2.3, -2.56], "Ge71": [-1.12, -3.91, 1.57], "Si68": [-3.99, -1.12, 1.56], "Ge56": [1.54, -3.97, -1.29], "Ge50": [-3.97, 1.56, -1.31], "Si40": [1.5, -1.21, -4.06]}, "PBEsol's initial-state changes of the near atoms' lines, with no hole, eV": {"Si55 2p": -0.47, "Si72 2p": -0.3, "Ge54 2p": -0.3, "Ge69 2p": -0.31, "Si64 2p": -0.43, "Ge61 2p": -0.36, "Si46 2p": -0.4, "Si78 2p": -0.22, "Ge57 2p": -0.24, "Si62 2p": -0.21, "Ge47 2p": -0.59, "Ge71 2p": -0.22, "Si68 2p": -0.23, "Ge56 2p": -0.21, "Ge50 2p": -0.2, "Si40 2p": -0.24}}], "agreement_of_the_functionals_on_the_changes": {"margin": 0.1, "all methods": {"on_each_atom's_sign": {"agree": 4, "disagree": 0}, "on_each_pair's_order": {"agree": 5, "disagree": 0, "too_close_to_tell": 1}}, "r²SCAN against HSE06": {"on_each_atom's_sign": {"agree": 4, "disagree": 0}, "on_each_pair's_order": {"agree": 5, "disagree": 0, "too_close_to_tell": 1}, "mean_difference": 0.005, "mean_absolute_difference_as_percent_of_the_mean_size": 2.9, "mean_absolute_difference_in_changes_between_atoms_as_percent_of_their_mean_size": 4.1}, "PBEsol against HSE06": {"on_each_atom's_sign": {"agree": 4, "disagree": 0}, "on_each_pair's_order": {"agree": 5, "disagree": 0, "too_close_to_tell": 1}, "mean_difference": 0.04, "mean_absolute_difference_as_percent_of_the_mean_size": 14.4, "mean_absolute_difference_in_changes_between_atoms_as_percent_of_their_mean_size": 16.4}}, "median minutes for one hole on 32 CPUs, with each functional starting from the last one's orbitals": {"PBEsol": 3.8, "r²SCAN": 4.9, "HSE06": 28.6}, "run_times": ["single points of the ground state in VASP, in PBEsol, then r²SCAN, then HSE06, 3 runs (208 to 209 atoms): 1,834 to 2,748 s each on 32 vCPUs (AMD EPYC).", "single points with a core hole in VASP, in PBEsol, then r²SCAN, then HSE06, 14 runs (208 to 209 atoms): 1,587 to 3,485 s each on 32 vCPUs (AMD EPYC, Intel Xeon)."]}